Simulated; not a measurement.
{"title": "A matched pair for the selective deposition of Mo: MoCl₅, with aniline as the inhibitor, on Mo(110) and on SiO₂", "precursor": "MoCl₅ [molybdenum pentachloride]", "inhibitor": "aniline", "co-reactant": "H₂ [hydrogen]", "series": ["Selective deposition: MoCl₅ [molybdenum pentachloride], after aniline, on two surfaces. The first is each member in turn, and the second is amorphous SiO₂ with 4.1 OH per nm²", "Selective deposition: each precursor, after aniline, on two surfaces. The first is bare Mo(110), and the second is amorphous SiO₂ with 4.1 OH per nm²", "Selective deposition: MoCl₅ [molybdenum pentachloride], after each inhibitor, on two surfaces. The first is bare Mo(110), and the second is amorphous SiO₂ with 4.1 OH per nm²", "Selective deposition: MoCl₅ [molybdenum pentachloride], after aniline, on two surfaces. The first is bare Mo(110), and the second is each member in turn"], "method": "Plane-wave PAW DFT, on periodic slabs. Learned potentials quenched any glass and proposed the poses and paths, and r²SCAN+rVV10 refined the lowest, so it gives the structures, bond lengths and charges. The other functionals' energies are single points on those structures, with hybrids only where the slab has a gap. A lower pose or path may exist, and only a few sorts of first reaction were searched. On a layer those were up to three sorts at what is left of the surface, and one attack on the inhibitor.", "known_errors": "Such calculations failed our test of whether they predict a measured selectivity. A kinetic rule, which we fixed beforehand, turned their energies into a call of growth on one surface, on the other, or with no selectivity. It was right for 22 of 50 published cases (44%), where always saying “no selectivity” is right for 25. Of the 25 selective cases it got 6 and had 3 backwards, and it called 9 of the other 25 selective. Where all the functionals agreed it was right for 19 of 38. On 24 further cases it got 11, as does that same guess. This tests the slabs, the energies and that rule together, and says nothing of any one energy's accuracy. The simpler comparisons of rates that are given here weren't tested themselves, and neither they nor the methods' agreement should be read as a forecast of whether or where a film grows. Each surface is one small, ideal patch, which is taken to stay as it is. A rate is that of the most reactive site that was found, however scarce, so a face with few such sites can seem as reactive as one with many. Steps, grain boundaries, dirt, later reactions, the precursor's decomposition in the gas and the growth of nuclei are left out, so a ratio of first steps' rates isn't a film's selectivity. This method's transition states missed our check against measurements: r²SCAN+rVV10 put 18 of 19, mostly of small molecules on silicon and metals, lower against the gas than experiments do, and was off by 0.38 eV on average (76% of their mean size, or 3.7 decades in a rate at 250 °C), and rev-vdW-DF2 by 0.30 eV (59%). A second check judged r²SCAN+rVV10's mean errors by pass marks that we fixed beforehand. Its measurements are mostly of small molecules, and its desorptions mostly of weakly bound ones, near 200 K. The 55 free-energy barriers to desorption from metals were 22% off, mostly too high, which passes, but is no better than guessing one value for all (rev-vdW-DF2 was 30% off, mostly too low, and misses). Without Au and Ag r²SCAN+rVV10's error is 32%, which would miss. The 31 on bare oxides and graphite were 18% off, which passes (rev-vdW-DF2 was 29% off, and misses). The 20 prefactors of desorption were 1.5 decades off, mostly too high, which only just passes, but is no better than guessing one value for all. The 16 free-energy barriers to a first reaction on metals were 26% off, mostly too low, which misses (rev-vdW-DF2 was 26% off, mostly too low, and misses). The 14 free-energy barriers to a layer's decomposition on metals were 51% off, mostly too high, which misses, and is no better than guessing one value for all (rev-vdW-DF2 was 50% off, and misses). The worst was four times too high, in a perfect layer that left its fragments no free site, and 3 more layers gave no value. The 10 chances that a precursor reacts at a collision were 4.2 decades off, too high in 8, which misses, and is no better than guessing one value for all (rev-vdW-DF2 was 4.0 decades off, too high in 8, and misses). About half of those references are our estimates from the dose that saturates a face, whereas the calculation is for its best site. The 12 chances that H₂ or CH₄ reacts at a collision with a metal were 1.6 decades off, too high in 12, which passes (rev-vdW-DF2 was 1.0 decades off, too high in 10, and passes). The 43 full layers' densities were 27% off, which misses. On metals the outcome was right for 42 of 43 molecules that react on heating, and 18 of 27 that leave whole, which misses. Another 5 of its slowest cases hadn't ended. No rate was checked for a precursor of Mo, Ru or Hf, on a native oxide, or for any precursor on a layer. The SiO₂ slab isn't in its lowest form. The values here count from the slab as it was prepared, unless they say otherwise.", "definitions": "Energies are electronic ones, in eV, with no zero-point term. A binding energy, a top and a reaction energy count from the surface and the molecule apart, and are negative where they lie lower. A reaction's top is its highest saddle, or what stands in for one, and its products may lie higher still. Its barrier is that top above the whole molecule's bound state, as it's given. No barrier was searched between that state and the gas or a path's start, so the desorption barrier is taken as the binding's size. A reaction's values are those of the site where its path was followed, and its product may lie lower at another. A table of the fastest reaction's rates takes each method's own fastest at each temperature. But on a layer each reaction's way in from the gas was followed too, and gives the top where it's the harder step. A layer's loss counts from the intact layer, with any co-reactant apart. It's that of one of the better-held molecules, so a weaker one may go sooner, and the last ones later. A method that has no value for it is given r²SCAN+rVV10's in the fates. Those and the uptakes are a freshly dosed layer's, before any co-reactant. A star marks what is bound to the surface, and ·H a molecule or ligand that has taken up a hydrogen.", "rates": {"about": "Rates are by transition-state theory, from each named method's energies on r²SCAN+rVV10's structures, with a value for each temperature. The spread is the range of the methods' logarithms. rev-vdW-DF2 and optB88-vdW are close kin, so their agreement shows little. Gases are ideal, with their translation, rigid rotation, symmetry number and spin. Calculated vibrations are r²SCAN+rVV10's harmonic ones, of the whole molecule and of the surface's light atoms that it engages. A small imaginary one counts as real, and any under 50 cm⁻¹ is raised to that. Vibrations from the clean face are r²SCAN+rVV10's harmonic ones for the same sort of state without the inhibitor, so they leave out any entropy that crowding takes. Estimated vibrations come from a rule of ours, which turns a gas's rigid motions into soft vibrations and is fitted to calculated ones, so their prefactors are only typical ones. On 919 calculated states, most of them outside that fit, it misses the free energy's thermal part by 12% on average (about 13-fold in a rate at 280 °C), and by far more with bulky ligands, so it's shifted to match a like calculated state where there is one. Every site is taken to cover 0.2 nm², to match the calculated one, to ignore its neighbours and to trap each molecule that strikes it while it's empty. Desorption follows from that by detailed balance. “At once” marks a constant over kT/h, about 10¹³ s⁻¹, where this theory fails and no spread is given. A reaction's rate is how fast an unreacted site is converted for good, if that were its only reaction. A product can fall back until its by-product leaves, or until a further step uses it up, which is assumed to take a second. Only the time that a site spends unreacted is counted, so a rate can exceed that step's. A reaction with no barrier, whose product lies below the bound molecule, is taken straight from the gas, with no wait as that molecule, so its rate is an upper limit. A layer's group that leaves as a molecule counts as lost only once it's in the gas. An H atom that splits off an arriving molecule on a metal is assumed not to return. The rate includes the wait for a molecule, so it can't exceed the collisions, and methods that all reach that limit may still differ on the barrier. Tunnelling, other conformers and a weakly bound molecule's free gliding are left out, so the spread isn't the whole error. These are single steps on an ideal face, and not rates of growth.", "celsius": [250, 400, 550], "pressures_Pa": {"precursor": 10, "inhibitor": 100, "co-reactant": 100}}, "surfaces": {"Mo(110)": {"is": "bare Mo(110)", "work_function_eV": {"r²SCAN+rVV10": 4.74}}, "SiO₂": {"is": "amorphous SiO₂ with 4.1 OH per nm²", "note": "This is one patch of 1.5 nm² of one glass, whose sites differ from each other and from other patches'. It has strained small rings, and hollows about 5 Å deep.", "slab's_band_edges_from_the_vacuum_eV": {"r²SCAN+rVV10": {"highest_filled": -8.15, "lowest_empty": -1.93}, "HSE06-D3(BJ)": {"highest_filled": -9.09, "lowest_empty": -1.75}}}}, "precursor_on_the_clean_surfaces": {"Mo(110)": {"cell": "1.12 nm², 64 atoms before the gas, 3×3 k-points and 510 eV", "doubts": ["Some of these results are doubtful; see the notes after them."], "whole_molecule": {"held_by": "4 bonds between its Mo and the face's Mo and 8 bonds between its Cl and the face's Mo", "shortest_distances_Å": {"its Mo to the face's Mo": 2.58, "its Cl to the face's Mo": 2.41}, "its_most_stretched_bond": "Mo–Cl, by 16%", "bader_charge_of_the_bound_molecule_e": -1.8, "binding_energy_eV": {"r²SCAN+rVV10": -6.78, "rev-vdW-DF2": -6.31, "optB88-vdW": -6.23, "spread": "0.55 eV (8%)"}, "vibrations": "calculated", "desorption": {"log10_prefactor_per_second_at_400_C": 17.4, "log10_rate_constant_per_second": {"r²SCAN+rVV10": [-46.6, -32.3, -23.3], "rev-vdW-DF2": [-42.0, -28.8, -20.4], "optB88-vdW": [-41.3, -28.2, -19.9], "spread": [5.3, 4.1, 3.4]}}}, "fastest_reaction_by_r²SCAN+rVV10_at_400_C": {"equation": "MoCl₅ → MoCl₄* + Cl*", "doubts": ["Some of these results are doubtful; see the notes after them."], "sort": "scission of its Mo–Cl bond", "bader_charge_of_the_gas's_atoms_at_its_end_e": -2.19, "reaction_energy_eV": {"r²SCAN+rVV10": -7.56, "rev-vdW-DF2": -6.98, "optB88-vdW": -6.85, "spread": "0.71 eV (9%)"}, "vibrations": "calculated", "notes_on_the_results": {"doubts": ["No barrier was found on the path to its product, so its rate is an upper limit."]}}, "log10_rate_of_the_fastest_reaction_per_site_per_second": {"r²SCAN+rVV10": [4.1, 4.1, 4.0], "rev-vdW-DF2": [4.1, 4.1, 4.0], "optB88-vdW": [4.1, 4.1, 4.0], "spread": [0.0, 0.0, 0.0]}, "notes_on_the_results": {"doubts": ["The search for poses also met a reacted state (MoCl₅ → MoCl₃* + Cl* + Cl*) at about -7.7 eV in r²SCAN+rVV10, below the bound molecule and every product on the surface that is given. No path to it is given, so the molecule may be held more firmly than these values and rates suggest."]}}, "SiO₂": {"cell": "1.45 nm², 101 atoms before the gas, 1×1 k-points and 540 eV", "whole_molecule": {"held_by": "1 bond between its Mo and the face's O and 1 hydrogen bond between its Cl and the face's H", "shortest_distances_Å": {"its Mo to the face's O": 2.28, "its Cl to the face's H": 2.11}, "bader_charge_of_the_bound_molecule_e": -0.04, "binding_energy_eV": {"r²SCAN+rVV10": -1.08, "rev-vdW-DF2": -0.9, "optB88-vdW": -1.18, "HSE06-D3(BJ)": -1.15, "spread": "0.28 eV (26%)"}, "vibrations": "calculated", "desorption": {"log10_prefactor_per_second_at_400_C": 17.6, "log10_rate_constant_per_second": {"r²SCAN+rVV10": [8.3, 10.4, 11.7], "rev-vdW-DF2": [10.0, 11.7, 12.8], "optB88-vdW": [7.4, 9.7, 11.1], "HSE06-D3(BJ)": [7.6, 9.9, 11.3], "spread": [2.6, 2.0, 1.7]}}}, "fastest_reaction_by_r²SCAN+rVV10_at_400_C": {"equation": "O–H* + MoCl₅ → O–MoCl₄* + HCl", "doubts": ["Some of these results are doubtful; see the notes after them."], "sort": "exchange of its Cl with the face's O–H", "lengths_at_its_top_Å": {"O–H, parting": 1.83, "H–Cl, forming": 1.31, "Mo–O, forming": 1.96}, "barrier_eV": {"r²SCAN+rVV10": 0.66, "rev-vdW-DF2": 0.6, "optB88-vdW": 0.56, "HSE06-D3(BJ)": 0.64, "spread": "0.10 eV (15%)"}, "top_eV": {"r²SCAN+rVV10": -0.41, "rev-vdW-DF2": -0.31, "optB88-vdW": -0.62, "HSE06-D3(BJ)": -0.51, "spread": "0.31 eV (76%)"}, "reaction_energy_with_the_by_product_in_the_gas_eV": {"r²SCAN+rVV10": -0.2, "rev-vdW-DF2": -0.15, "optB88-vdW": -0.4, "HSE06-D3(BJ)": -0.35, "spread": "0.25 eV (125%)"}, "the_same_with_the_product_settled_to_a_lower_form_which_the_rates_do_not_use_eV": {"r²SCAN+rVV10": -0.67, "rev-vdW-DF2": -0.5, "optB88-vdW": -0.65, "HSE06-D3(BJ)": -0.72, "spread": "0.22 eV (33%)"}, "desorption_barrier_of_the_by_product_eV": {"r²SCAN+rVV10": 0.34, "rev-vdW-DF2": 0.31, "optB88-vdW": 0.4, "HSE06-D3(BJ)": 0.37, "spread": "0.09 eV (26%)"}, "vibrations": "calculated", "log10_prefactor_per_second_at_400_C": 13.3, "notes_on_the_results": {"doubts": ["Another proposed path, which might be lower, came to nothing in DFT."]}}, "log10_rate_of_the_fastest_reaction_per_site_per_second": {"r²SCAN+rVV10": [3.1, 2.3, 1.8], "rev-vdW-DF2": [2.2, 1.6, 1.2], "optB88-vdW": [4.1, 3.7, 3.1], "HSE06-D3(BJ)": [3.8, 3.0, 2.4], "spread": [1.9, 2.1, 1.9]}, "other_reactions": [{"equation": "MoCl₅ → MoCl₄* + Cl*", "no_result": "DFT followed it, but its top, its product or its rate was unsound, so its values are left out. As calculated it wasn't clearly faster than those that are given, though it might be."}]}}, "inhibitor_on_the_clean_surfaces": {"Mo(110)": {"cell": "1.12 nm², 64 atoms before the gas, 3×3 k-points and 510 eV", "whole_molecule": {"held_by": "10 bonds between its C and the face's Mo and 1 bond between its N and the face's Mo", "shortest_distances_Å": {"its C to the face's Mo": 2.2, "its N to the face's Mo": 2.3}, "its_most_stretched_bond": "C–C, by 5%", "bader_charge_of_the_bound_molecule_e": -0.97, "binding_energy_eV": {"r²SCAN+rVV10": -3.47, "rev-vdW-DF2": -3.16, "optB88-vdW": -2.94, "spread": "0.53 eV (15%)"}, "vibrations": "calculated", "desorption": {"log10_prefactor_per_second_at_400_C": 18.8, "log10_rate_constant_per_second": {"r²SCAN+rVV10": [-14.3, -6.9, -2.2], "rev-vdW-DF2": [-11.3, -4.6, -0.3], "optB88-vdW": [-9.2, -2.9, 1.0], "spread": [5.1, 4.0, 3.2]}}}, "fastest_reaction_by_r²SCAN+rVV10_at_400_C": {"equation": "aniline → NHPh* + H*, by N–H scission", "doubts": ["Some of these results are doubtful; see the notes after them."], "sort": "scission of its N–H bond", "lengths_at_its_top_Å": {"N–H, parting": 1.4}, "bader_charge_of_the_gas's_atoms_at_its_end_e": -1.69, "barrier_eV": {"r²SCAN+rVV10": 0.92, "rev-vdW-DF2": 0.9, "optB88-vdW": 0.92, "spread": "0.02 eV (2%)"}, "reaction_energy_eV": {"r²SCAN+rVV10": -3.72, "rev-vdW-DF2": -3.34, "optB88-vdW": -3.16, "spread": "0.56 eV (15%)"}, "vibrations": "calculated", "log10_prefactor_per_second_at_400_C": 13.5, "notes_on_the_results": {"doubts": ["By r²SCAN+rVV10 at 400 °C its H could return within a second, so its rate holds only if that H is carried off.", "Its reaction energy is that of a lower form of the product, to which no way was calculated."]}}, "log10_rate_of_the_fastest_reaction_per_site_per_second": {"r²SCAN+rVV10": [5.3, 5.3, 5.3], "rev-vdW-DF2": [5.3, 5.3, 5.3], "optB88-vdW": [5.3, 5.3, 5.3], "spread": [0.0, 0.0, 0.0]}, "other_reactions": [{"equation": "aniline → C₆H₆N* + H*, by C–H scission", "r²SCAN+rVV10": {"reaction_energy_eV": -3.48}}]}, "SiO₂": {"cell": "1.45 nm², 101 atoms before the gas, 1×1 k-points and 540 eV", "whole_molecule": {"held_by": "1 hydrogen bond between its N and the face's H", "shortest_distances_Å": {"its N to the face's H": 1.73}, "bader_charge_of_the_bound_molecule_e": 0.11, "binding_energy_eV": {"r²SCAN+rVV10": -1.13, "rev-vdW-DF2": -1.03, "optB88-vdW": -1.3, "HSE06-D3(BJ)": -1.16, "ωB97M-V": -1.17, "spread": "0.27 eV (24%)"}, "vibrations": "calculated", "desorption": {"log10_prefactor_per_second_at_400_C": 17.1, "log10_rate_constant_per_second": {"r²SCAN+rVV10": [7.5, 9.6, 11.0], "rev-vdW-DF2": [8.5, 10.4, 11.6], "optB88-vdW": [5.8, 8.4, 9.9], "HSE06-D3(BJ)": [7.2, 9.4, 10.8], "ωB97M-V": [7.1, 9.4, 10.8], "spread": [2.7, 2.0, 1.7]}}}, "fastest_reaction_by_r²SCAN+rVV10_at_400_C": {"equation": "OH* + aniline → NHPh* + H₂O", "doubts": ["Some of these results are doubtful; see the notes after them."], "sort": "condensation of its N–H with the face's O–H group", "lengths_at_its_top_Å": {"N–H, parting": 1.34, "O–H, parting": 1.34, "Si–N, forming": 1.85, "H–O, forming": 1.18}, "barrier_eV": {"r²SCAN+rVV10": 1.66, "rev-vdW-DF2": 1.54, "optB88-vdW": 1.68, "HSE06-D3(BJ)": 1.67, "ωB97M-V": 1.8, "spread": "0.26 eV (16%)"}, "desorption_barrier_of_the_by_product_eV": {"r²SCAN+rVV10": 0.5, "rev-vdW-DF2": 0.38, "optB88-vdW": 0.46, "HSE06-D3(BJ)": 0.39, "ωB97M-V": 0.47, "spread": "0.12 eV (24%)"}, "vibrations": "calculated", "log10_prefactor_per_second_at_400_C": 11.8, "notes_on_the_results": {"doubts": ["An approximate top stands in for its transition state, so its rate is rough.", "Its top is a saddle that a separate search of ours found, and wasn't converged again here."]}}, "log10_rate_of_the_fastest_reaction_per_site_per_second": {"r²SCAN+rVV10": [-4.9, -3.9, -3.2], "rev-vdW-DF2": [-4.7, -3.7, -3.1], "optB88-vdW": [-3.6, -2.8, -2.3], "HSE06-D3(BJ)": [-4.7, -3.7, -3.1], "ωB97M-V": [-5.9, -4.7, -3.8], "spread": [2.3, 1.9, 1.5]}, "other_reactions": [{"equation": "aniline → NHPh* + H*, by N–H scission, opening one of the face's Si–O bonds", "r²SCAN+rVV10": {"reaction_energy_eV": -0.46}, "notes_on_the_results": {"doubts": ["At 400 °C its product mostly falls back."]}}]}}, "inhibitor_layers": {"Mo(110)": {"form": "a layer of C₆H₆N from aniline, held by N–Mo and C–Mo bonds (aniline → C₆H₆N* + ½ H₂)", "molecules_in_the_cell": 4, "molecules_per_nm2": 2.6, "height_Å": 2.8, "bonds_to_the_face": {"N–Mo": {"for_each_molecule": 2.2, "mean_Å": 2.29}, "C–Mo": {"for_each_molecule": 9.5, "mean_Å": 2.43}}, "share_of_the_face_hidden_from_above": 0.93, "widest_opening_from_above_Å": 1.1, "widest_opening_with_one_missing_Å": 4.7, "energy_of_adding_the_first_eV": {"r²SCAN+rVV10": -3.3, "rev-vdW-DF2": -3.06, "optB88-vdW": -2.84, "spread": "0.46 eV (14%)"}, "loss_by_H₂": {"equation": "C₆H₆N* + H₂ → aniline + H*", "doubts": ["Some of these results are doubtful; see the notes after them."], "top_eV": {"r²SCAN+rVV10": 1.12, "rev-vdW-DF2": 1.14, "optB88-vdW": 1.23, "spread": "0.11 eV (10%)"}, "note": "In r²SCAN+rVV10 its top is crossed far faster than this, and the rate is set by the escape of what leaves.", "reaction_energy_with_the_by_product_adsorbed_eV": {"r²SCAN+rVV10": -0.27, "rev-vdW-DF2": -0.11, "optB88-vdW": -0.04, "spread": "0.23 eV (85%)"}, "reaction_energy_with_the_by_product_in_the_gas_eV": {"r²SCAN+rVV10": 2.42, "rev-vdW-DF2": 2.2, "optB88-vdW": 2.02, "spread": "0.40 eV (17%)"}, "the_same_with_the_product_settled_to_a_lower_form_which_the_rates_do_not_use_eV": {"r²SCAN+rVV10": 2.03, "rev-vdW-DF2": 1.83, "optB88-vdW": 1.66, "spread": "0.37 eV (18%)"}, "vibrations": "calculated", "notes_on_the_results": {"doubts": ["A stretch of its way has no located saddle, and a higher one may lie there.", "One of its bonds parts where no saddle was located, so its saddle is that of another stage.", "The layer is crowded, in that its weakest molecule gains 0.5 eV less than a lone one in r²SCAN+rVV10. Any one molecule's loss can relieve that, so a fast loss may only thin the layer."]}}}, "SiO₂": {"form": "a layer of C₆H₆N from aniline, held by N–Si bonds, in place of some of the face's OH (aniline + OH* → C₆H₆N* + H₂O)", "molecules_in_the_cell": 5, "molecules_per_nm2": 3.4, "height_Å": 3.9, "bonds_to_the_face": {"N–Si": {"mean_Å": 1.7}}, "hydrogen_bonds": {"the face's O–H to its N": {"for_each_molecule": 0.2, "mean_Å": 1.78}, "its N–H to the face's O": {"for_each_molecule": 0.2, "mean_Å": 2.17}}, "share_of_the_face_hidden_from_above": 0.81, "widest_opening_from_above_Å": 3.2, "widest_opening_with_one_missing_Å": 4.3, "energy_of_adding_the_first_eV": {"r²SCAN+rVV10": 0.11, "rev-vdW-DF2": 0.12, "optB88-vdW": -0.07, "HSE06-D3(BJ)": -0.05, "ωB97M-V": 0.0, "spread": "0.19 eV (173%)"}, "notes_on_the_results": {"doubts": ["By r²SCAN+rVV10 this form wouldn't be taken up in 100 s at 100 Pa and then stay for a second, between 100 and 300 °C, so the layer may not form.", "At 200 °C, with the inhibitor at 100 Pa and what it gives off at 0.1 Pa, this layer's free energy is about 0.4 eV a cell above that of a layer of 1 molecule, by r²SCAN+rVV10 and a lone molecule's thermal terms. So it would fill only with more of the inhibitor, or less of that gas."]}}}, "precursor_on_a_full_layer": {"Mo(110)": {"cell": "1.54 nm², with 140 atoms in the slab and its layer, 2×2 k-points and a cutoff of 510 eV", "doubts": ["Some of these results are doubtful; see the notes after them."], "whole_molecule": {"held_by": "the charge that it has traded with the surface, with hydrogen bonding of its Cl to an inhibitor's H", "shortest_distances_Å": {"its Cl to an inhibitor's H": 2.27}, "height_of_its_Mo_above_the_undisturbed_layer's_highest_heavy_atom_Å": 3.3, "bader_charge_of_the_bound_molecule_e": -0.88, "binding_energy_eV": {"r²SCAN+rVV10": -2.32, "rev-vdW-DF2": -1.84, "optB88-vdW": -2.09, "spread": "0.48 eV (21%)"}, "vibrations": "estimated", "desorption": {"log10_prefactor_per_second_at_400_C": 16.8, "log10_rate_constant_per_second": {"r²SCAN+rVV10": [-4.1, 0.6, 3.5], "rev-vdW-DF2": [0.5, 4.1, 6.4], "optB88-vdW": [-2.0, 2.3, 4.9], "spread": [4.6, 3.5, 2.9]}}}, "fastest_reaction_by_r²SCAN+rVV10_at_400_C": {"equation": "[C₆H₅N]H* + MoCl₅ → [C₆H₅N]MoCl₄* + HCl, where the inhibitor's group is in square brackets", "sort": "an attack at the inhibitor's own N–H", "lengths_at_its_top_Å": {"N–H, parting": 1.53, "H–Cl, forming": 1.43, "Mo–N, forming": 1.88}, "barrier_eV": {"r²SCAN+rVV10": 1.76, "rev-vdW-DF2": 1.5, "optB88-vdW": 1.49, "spread": "0.27 eV (15%)"}, "reaction_energy_with_the_by_product_in_the_gas_eV": {"r²SCAN+rVV10": -0.73, "rev-vdW-DF2": -0.54, "optB88-vdW": -0.74, "spread": "0.20 eV (27%)"}, "desorption_barrier_of_the_by_product_eV": {"r²SCAN+rVV10": 0.6, "rev-vdW-DF2": 0.57, "optB88-vdW": 0.63, "spread": "0.06 eV (10%)"}, "vibrations": "estimated", "log10_prefactor_per_second_at_400_C": 12.0}, "note_on_the_rates": "They take the molecule to wait as the bound ion, whose coverage isn't known. An empty site's rate, which is an upper limit, has a log10 of 2.3 at 400 °C in r²SCAN+rVV10.", "log10_rate_of_the_fastest_reaction_per_site_per_second": {"r²SCAN+rVV10": [-1.2, 1.1], "rev-vdW-DF2": [-2.4, 0.5, 0.4], "optB88-vdW": [-2.3, 0.9, 2.0]}, "notes_on_the_results": {"doubts": ["The bound precursor is partly or wholly an ion, with no bond to the face or the layer. Such ions repel, so this binding holds only for about one to a cell, and doesn't show that they would fill the sites. No hybrid checked that transfer of charge, which semilocal functionals tend to overstate."]}}, "SiO₂": "It wasn't calculated, since this layer isn't shown to stay at any of these temperatures, by any of the methods."}, "precursor_on_a_layer_with_one_molecule_missing": {"Mo(110)": {"cell": "1.54 nm², with 127 atoms in the slab and its layer, 2×2 k-points and a cutoff of 510 eV", "not_searched": ["No further reaction was searched, since in the learned potential the precursor reacts freely with the face itself."], "whole_molecule": {"held_by": "bonding of its Mo to the face's Mo and bonding of its Cl to the face's Mo", "shortest_distances_Å": {"its Cl to the face's Mo": 2.48, "its Mo to the face's Mo": 2.53}, "height_of_its_Mo_above_the_undisturbed_layer's_highest_heavy_atom_Å": -0.2, "bader_charge_of_the_bound_molecule_e": -2.05, "binding_energy_eV": {"r²SCAN+rVV10": -6.45, "rev-vdW-DF2": -5.9, "optB88-vdW": -5.85, "spread": "0.60 eV (9%)"}, "vibrations": "estimated", "desorption": {"log10_prefactor_per_second_at_400_C": 18.1, "log10_rate_constant_per_second": {"r²SCAN+rVV10": [-42.8, -29.2, -20.6], "rev-vdW-DF2": [-37.5, -25.1, -17.2], "optB88-vdW": [-37.0, -24.7, -16.9], "spread": [5.8, 4.5, 3.7]}}}, "fastest_reaction_by_r²SCAN+rVV10_at_400_C": {"equation": "MoCl₅ → MoCl₄* + Cl*", "doubts": ["Some of these results are doubtful; see the notes after them."], "sort": "scission of its Mo–Cl bond", "reaction_energy_eV": {"r²SCAN+rVV10": -6.49, "rev-vdW-DF2": -5.87, "optB88-vdW": -5.77, "spread": "0.72 eV (11%)"}, "vibrations": "from the clean face and estimated", "notes_on_the_results": {"doubts": ["No barrier was found on the path to its product, so its rate is an upper limit.", "That nothing hinders its way from the gas is the learned potential's finding alone."]}}, "log10_rate_of_the_fastest_reaction_per_site_per_second": {"r²SCAN+rVV10": [4.1, 4.1, 4.0], "rev-vdW-DF2": [4.1, 4.1, 4.0], "optB88-vdW": [4.1, 4.1, 4.0], "spread": [0.0, 0.0, 0.0]}}, "SiO₂": "It wasn't calculated, since this layer isn't shown to stay at any of these temperatures, by any of the methods."}, "comparison": {"about": "These are calculated steps on ideal slabs, and no forecast of whether or where a film grows, even where the methods agree. A rule that we built on such steps called 22 of 50 published cases of selective deposition rightly (44%), where always saying “no selectivity” gets 25. What follows comes from the same states as the rates above. The precursor's uptake is how often an empty site gains it for at least a second. Where the bound molecule stays that long, every collision is assumed to count, less any that a calculated saddle before that state turns back. Otherwise it's the collisions times the chance of its likeliest reaction that leaves its central atom there. It has a range where a product can fall back or carry that atom off, or where the whole molecule, if it ignored its neighbours, would fill most sites but leaves within a second, as the further step that uses that state up takes a second or no time. Where r²SCAN+rVV10 has a by-product leave within that second, its calculated exit is the further step, and gives no range. By our own criterion the inhibitor stays where a lone molecule takes the layer's form within 100 s at 100 Pa, and then can't return to the gas within a second. A form that loses an H to a metal, or an acidic one to a bare metallic nitride's N or a metal's adsorbed O (whose hop to the metal is assumed), stays instead unless it's over 0.2 eV uphill in free energy, with that H adsorbed or gone as H₂ at 0.1 Pa, and always where we lack the H's energy. The layer is then taken to be complete, unless heat removes one of its molecules, or takes one over the top of a scission on a metal (other than a β hydrogen's), within a second, which may only thin it, and the precursor then has no rate. Nor has it where a form that wouldn't last crosses such a top, or loses one of two fragments other than H, sooner than it returns to the gas. Otherwise, where no form stays the surface is taken to be clean, though a few molecules may still break there, and where only another form does, whose layer wasn't calculated, the precursor has no rate. A layer is full by our own cut-off on what a further molecule gains, and a missing molecule's site is as it was before the inhibitor came. Further bonds, cross-links and reactions of a molecule's leftover ligands are left out, and only a few sorts of loss were searched. A form that has given off a by-product is assumed not to return, though on a hydroxylated oxide it might, by taking a neighbouring OH's proton.", "the_inhibitor's_fate": {"Mo(110)": {"note": "These leave out its decomposition, which has no calculated rate.", "r²SCAN+rVV10": ["stays unless it decomposes", "stays unless it decomposes", "stays unless it decomposes"], "rev-vdW-DF2": ["stays unless it decomposes", "stays unless it decomposes", "stays unless it decomposes"], "optB88-vdW": ["stays unless it decomposes", "stays unless it decomposes", "stays unless it decomposes"]}, "SiO₂": {"r²SCAN+rVV10": ["reacts too slowly to stay", "reacts too slowly to stay", "reacts too slowly to stay"], "rev-vdW-DF2": ["reacts too slowly to stay", "reacts too slowly to stay", "reacts too slowly to stay"], "optB88-vdW": ["reacts too slowly to stay", "reacts too slowly to stay", "reacts too slowly to stay"], "HSE06-D3(BJ)": ["reacts too slowly to stay", "reacts too slowly to stay", "reacts too slowly to stay"], "ωB97M-V": ["reacts too slowly to stay", "reacts too slowly to stay", "reacts too slowly to stay"]}}, "log10_of_the_precursor's_uptake_on_Mo(110)_over_that_on_SiO₂": {"without the inhibitor": {"r²SCAN+rVV10": [1.0, 1.8, 2.2], "rev-vdW-DF2": [2.0, 2.5, 2.8], "optB88-vdW": [0.0, 0.4, 1.0], "spread": [2.0, 2.1, 1.8]}}, "at_400_C": {"the inhibitor": "By r²SCAN+rVV10, on Mo(110) the inhibitor stays unless it decomposes, and on SiO₂ it reacts too slowly to stay. On Mo(110) no rate is given for the layer's loss by heat. On SiO₂ the inhibitor would react in about 10^3.9 s, so a longer dose or a slightly lower barrier would leave some of it. On SiO₂ the inhibitor's own barrier is rough, as its top is no saddle. The film's own surface is like Mo(110), so in this model further doses of the inhibitor would fare on the film as they do there.", "without the inhibitor": "By r²SCAN+rVV10, on Mo(110) the precursor binds by 6.8 eV and stays, and is assumed to be taken up at every collision, which is an upper limit, as any barrier on its way in is left out. On SiO₂ the precursor is taken up by reacting (O–H* + MoCl₅ → O–MoCl₄* + HCl), at about 10^2 s⁻¹. On SiO₂ that reaction may have an easier way than the one that is given, so the rate may be too low. Its calculated uptake is at least tenfold faster on Mo(110) by r²SCAN+rVV10 and rev-vdW-DF2, but within tenfold on the two by optB88-vdW. It's over 1 s⁻¹ on both by all 3 methods."}}, "run_times": {"about": "Measured hours of all the calculations that this pair draws on, most of which other records share. A card is a GPU.", "programs": ["dft", "dft", "PET-MAD-S 1.6.0", "simple-dftd3 1.7"], "r²SCAN+rVV10": {"core_hours": 1076.4, "card_hours": 0.94}, "rev-vdW-DF2": {"core_hours": 103.64}, "optB88-vdW": {"core_hours": 103.5}, "HSE06-D3(BJ)": {"core_hours": 4.04, "card_hours": 0.14}, "ωB97M-V": {"core_hours": 6.77, "card_hours": 0.16}, "searches, and other runs": {"core_hours": 311.75, "card_hours": 0.21}}}